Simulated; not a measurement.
{"formula": "C14H12N2O4S", "space_group": "P2_1", "property": "orbital make-up of the electronic states", "method": {"name": "r²SCAN+rVV10, with Löwdin's projections of the states", "program": "our DFT code", "known_error": "In our tests on 61 crystals, our DFT code and VASP agreed within 0.05 eV on a centre and 1 point on a share nine times in ten, but another choice of orbitals often changes a share by 10 to 60% of itself, and typically moves a centre by 0.1 eV, or by 0.3 for an early metal's d and 0.7 for a metal's p."}, "notes": ["Our DFT code projects the states on free atoms' orbitals, made orthogonal by Löwdin's method, and our own script averages over energy, so counts and shares are approximate.", "A shell's centre is the mean energy of the middle 80% of its filled states, over all its element's atoms, and its marks are the means around their 10% and 90% points. Its count includes its share of the bonds, so a formally empty shell has one too.", "What a shell has below the lowest energy that is counted, as in the 2s bands of N, O and F, is left out, so its count can be short.", "Energies are from the valence-band top, and states are counted down to −12 eV. A shell may have gaps between its marks, so its centre is a mean and needn't be a level. Weight in a distant band can pull a mark far out, and the centre too.", "The shares of the highest filled and the lowest empty state are means over any states that are degenerate with them. Those within 0.3 eV can differ, since a flatter band nearby can outweigh that state.", "The rest of the states lies in shells that aren't named, such as most elements' outer s, or in no orbital, as between the atoms.", "The remaining notes are on the crystal's structure and ground state.", "In a crystal of molecules, the gap in r²SCAN+rVV10 was typically 35 to 45% narrower than by G₀W₀ in our tests."], "structure": {"cell": {"a": 6.658, "b": 7.257, "c": 13.542, "beta": 96.06}, "sites": [["C", "2a", 0.0291, 0, 0.0175], ["C", "2a", 0.1718, 0.1995, 0.6422], ["C", "2a", 0.1979, 0.3865, 0.661], ["C", "2a", 0.203, 0.9227, 0.082], ["C", "2a", 0.2041, 0.0778, 0.7212], ["C", "2a", 0.2486, 0.9713, 0.1881], ["C", "2a", 0.2479, 0.4577, 0.7551], ["C", "2a", 0.2646, 0.1478, 0.8156], ["C", "2a", 0.2667, 0.829, 0.2576], ["C", "2a", 0.2724, 0.1537, 0.2199], ["C", "2a", 0.2849, 0.336, 0.8338], ["C", "2a", 0.3069, 0.868, 0.3583], ["C", "2a", 0.3144, 0.1925, 0.3204], ["C", "2a", 0.3314, 0.0499, 0.3897], ["H", "2a", 0.0433, 0.4132, 0.0409], ["H", "2a", 0.0655, 0.6015, 0.9513], ["H", "2a", 0.124, 0.1514, 0.568], ["H", "2a", 0.1846, 0.9311, 0.7093], ["H", "2a", 0.2486, 0.7848, 0.0625], ["H", "2a", 0.2499, 0.6871, 0.2325], ["H", "2a", 0.2645, 0.2636, 0.1655], ["H", "2a", 0.2648, 0.6042, 0.7665], ["H", "2a", 0.3176, 0.7568, 0.4121], ["H", "2a", 0.3341, 0.3339, 0.3452], ["H", "2a", 0.3327, 0.3871, 0.9078], ["H", "2a", 0.3656, 0.081, 0.468], ["O", "2a", 0.1692, 0.4484, 0.4932], ["O", "2a", 0.1718, 0.68, 0.594], ["O", "2a", 0.2703, 0.8094, 0.8801], ["O", "2a", 0.4415, 0.5126, 0.0635], ["N", "2a", 0.1769, 0.5145, 0.5769], ["N", "2a", 0.2341, 0.0683, 0.007], ["S", "2a", 0.3442, 0.9897, 0.9108]], "relaxed_in": "r²SCAN+rVV10", "starting_structure": "a measured one from the Crystallography Open Database"}, "values": {"filled_shells": {"C 2p": {"electrons_per_atom": 2.8, "centre_eV": -4.38, "lower_mark_eV": -9.1, "upper_mark_eV": -0.7}, "H 1s": {"electrons_per_atom": 0.7, "centre_eV": -5.53, "lower_mark_eV": -9.7, "upper_mark_eV": -2.5}, "O 2p": {"electrons_per_atom": 4.6, "centre_eV": -3.37, "lower_mark_eV": -7.7, "upper_mark_eV": -1.2}, "N 2p": {"electrons_per_atom": 2.6, "centre_eV": -5.15, "lower_mark_eV": -8.5, "upper_mark_eV": -1.0}, "S 3p": {"electrons_per_atom": 1.4, "centre_eV": -6.72, "lower_mark_eV": -9.5, "upper_mark_eV": -3.9}}, "shares_within_0.3_eV_of_the_valence_band_top_percent": {"C 2p": 94, "N 2p": 3, "O 2p": 2, "the rest": 1}, "shares_within_0.3_eV_of_the_conduction_band_bottom_percent": {"O 2p": 40, "C 2p": 32, "N 2p": 23, "S 3p": 1, "the rest": 3}, "shares_of_the_highest_filled_state_percent": {"C 2p": 95, "N 2p": 2, "O 2p": 2, "H 1s": 1, "the rest": 1}, "shares_of_the_lowest_empty_state_percent": {"O 2p": 40, "C 2p": 32, "N 2p": 23, "H 1s": 1, "S 3p": 1, "the rest": 3}}, "ground_state": {"method": "r²SCAN+rVV10", "program": "our DFT code", "energy_above_hull_meV_per_atom": 372, "magnetic_order": "none"}, "run_times": {"this_property": ["Our DFT code, r²SCAN+rVV10 single point with density of states (66 atoms, 48 k-points, 360-point k-mesh for the density of states): 3.0 min on 16 vCPUs (AMD EPYC)."]}}